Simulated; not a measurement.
{"formula": "Ba2Si3O8", "space_group": "P2_1", "property": "point defect", "of": {"defect": "interstitial O"}, "method": {"name": "r²SCAN supercell at one k-point, searched from several starting structures in PBEsol, corrected for its size, and set against HSE06's band edges", "program": "VASP 6.6.1, with our DFT code for the band edges and the permittivity, and pydefect 0.10.1 for the correction", "known_error": "This sort of defect wasn't checked systematically, but donors' levels deeper than 0.1 eV were 0.4 eV from measured ones on average, and anion vacancies' 0.6 eV; formation energies were 0.5 eV off for Schottky and Frenkel pairs, nearly all in halides, and a like calculation of neutral oxygen vacancies was 0.8 eV off."}, "notes": ["Charges from +2 to −2 were calculated, in a supercell of 104 atoms whose images lie 9.4 Å apart. There, at one mean-value k-point, away from Γ, VASP relaxed 105 defect structures with PBEsol, and then, with r²SCAN, the best at each charge that the defect held. A relaxation stops, often at its first step in the second functional, once it is predicted to gain under 4 meV more in the first or 8 meV in the second, and that gain is counted. One that runs out of steps may have up to 50 meV left. The size correction (after Kumagai and Oba) uses a static permittivity of 6.8 to 10.0 by axis.", "Each charge's spin was chosen in PBEsol, at a k-point that splits degenerate levels, so a higher one may be the true one. Only its likeliest places were calculated, so a lower one may have been missed. Only the nearest neighbours are listed, so longer bonds may be left out.", "The remaining notes are on the crystal's structure and ground state.", "The gap in r²SCAN is typically 20 to 30% too narrow, by our tests."], "caution": "Some of these results are doubtful; see the notes after them.", "structure": {"cell": {"a": 12.47, "b": 4.693, "c": 13.992, "beta": 93.49}, "sites": [["Ba", "2a", 0.0819, 0, 0.1107], ["Ba", "2a", 0.083, 0.9547, 0.6112], ["Ba", "2a", 0.356, 0.4678, 0.5308], ["Ba", "2a", 0.3568, 0.4554, 0.0329], ["Si", "2a", 0.1498, 0.0221, 0.3886], ["Si", "2a", 0.1506, 0.9311, 0.8884], ["Si", "2a", 0.2236, 0.4323, 0.7752], ["Si", "2a", 0.224, 0.5289, 0.2758], ["Si", "2a", 0.4715, 0.5256, 0.812], ["Si", "2a", 0.475, 0.5268, 0.3123], ["O", "2a", 0.0293, 0.9531, 0.4153], ["O", "2a", 0.0309, 0.0097, 0.9152], ["O", "2a", 0.1409, 0.6031, 0.8424], ["O", "2a", 0.1469, 0.356, 0.3475], ["O", "2a", 0.184, 0.8576, 0.2898], ["O", "2a", 0.1898, 0.1003, 0.7923], ["O", "2a", 0.213, 0.4494, 0.1659], ["O", "2a", 0.2135, 0.499, 0.6644], ["O", "2a", 0.2352, 0.9539, 0.9787], ["O", "2a", 0.2347, 0.9815, 0.4778], ["O", "2a", 0.3428, 0.49, 0.8272], ["O", "2a", 0.3457, 0.4971, 0.3253], ["O", "2a", 0.4649, 0.9468, 0.5886], ["O", "2a", 0.4657, 0.9443, 0.0901], ["O", "2a", 0.4962, 0.8587, 0.7855], ["O", "2a", 0.4986, 0.3592, 0.7136]], "relaxed_in": "r²SCAN", "starting_structure": "a calculated one from the Materials Project"}, "values": {"stable_charges": null, "transition_levels": null, "formation_energy_with_fermi_level_at_valence_band_top_eV": null, "formation_energy_with_fermi_level_in_mid_gap_eV": null}, "ground_state": {"method": "r²SCAN", "program": "our DFT code", "energy_above_hull_meV_per_atom": 0, "magnetic_order": "none"}, "notes_on_the_results": {"notes": ["The band edges are HSE06's, by our DFT code, 6.3 eV apart. Aligned by the mean electrostatic potential, HSE06's valence-band top lies 0.80 eV below r²SCAN's, and its conduction-band bottom 0.31 eV above r²SCAN's, whose gap is 5.17 eV with the supercell's settings. Unless it is said below, a deep level stays put while those edges move, so its depth changes by that edge's shift.", "The defect's levels aren't settled, since at a charge of +2 a run didn't finish or didn't settle.", "The study goes on without counting those runs of the defect, so none of the numbers below is settled. As the Fermi level rises through the gap, the defect's charge goes from +2 to +1, then 0, then −1, then −2. (+2/+1) lies 0.02 eV above the valence-band top and 6.26 eV below the conduction-band bottom. (+1/0) lies 1.24 eV above the valence-band top and 5.04 eV below the conduction-band bottom. (0/−1) lies 2.55 eV above the valence-band top and 3.74 eV below the conduction-band bottom. (−1/−2) lies 3.28 eV above the valence-band top and 3.00 eV below the conduction-band bottom. But one of the defect's orbitals is on the border between those that move with their band edge and those that don't, which leaves its level (+2/+1) unsettled.", "At a charge of −2, it has 2 Si at 1.74 to 1.78 Å, and one O atom has moved 0.7 Å away from it. At a charge of −1, with one unpaired electron and 88% of the atoms' spin on two O, it has 1 Si at 1.71 Å, and one O atom has moved 0.8 Å away from it. At a charge of 0, it has 1 O at 1.53 Å and 1 Si at 1.82 Å. At a charge of +1, with one unpaired electron and 84% of the atoms' spin on two O, it has 1 O at 1.43 Å. At a charge of +2, it has 1 O at 1.44 Å.", "Formation energy, not settled: 1.79 eV with the Fermi level in mid-gap (1.12 eV at the valence-band top and −4.36 eV at the conduction-band bottom), under the conditions of growth that favour the defect most, with a chemical potential, counted from the element at 0 K, of −1.10 eV for O, in equilibrium with O₂ gas at 1000 K and 1 bar. Under the conditions that favour it least, it costs 3.49 eV more. Where the energy is below zero, the defect would form until it had moved the Fermi level.", "At a charge of −2 the defect can capture a hole from the valence-band top, which frees 3.28 eV. Its luminescence isn't settled, since its levels aren't, so these numbers are only for information. The atoms then rearrange, by 26.0 amu^½ Å in mass-weighted distance, and give 1.87 eV to phonons, so the emission peaks at 1.41 eV. Of that relaxation, 0.40 eV is the correction for the cell's size, mostly for the ions' polarisation beyond it. The motion and its forces are only those within the cell. An atom moves by 1.5 Å or more, so that distance is too long if a like site lies nearer. By the forces that set off that motion, the phonons' mean energy is 34 meV, and so the Huang–Rhys factor is 56. That makes the band 0.59 eV wide at half its height in the cold, and 0.78 eV at 300 K. The two states' parabolas cross 0.27 eV up, which is the classical barrier to capture without light. Any error in HSE06's gap passes into these energies.", "At a charge of +2 at least one starting structure didn't settle, or rearranged the whole cell, and is left out. That near the valence-band top, and at so high a charge, (+2/+1) may not lie in the gap at all, given the error of the correction for the cell's size."]}, "run_times": {"this_property": ["Our DFT code, r²SCAN single point (52 atoms, 12 k-points): 16 s on 16 vCPUs (AMD EPYC).", "Our DFT code, HSE06 single point with band energies (52 atoms, 6 k-points, bands at 6 k-points): 6.8 min on 32 vCPUs (AMD EPYC).", "Our DFT code, r²SCAN single point with band energies (52 atoms, 30 k-points, bands at 4 k-points): 24 s on 16 vCPUs (AMD EPYC).", "Our DFT code, r²SCAN DFPT Γ-point phonons, permittivity and Born charges with their ground state (52 atoms, 12 k-points, further k-points of its own for the field's response): 7.2 min on 16 vCPUs (AMD EPYC).", "pydefect, finite-size charge corrections, 65 runs: 2 to 4 s each on 4 vCPUs, summing to 3.0 min.", "Its runs, timed or not, include those on the perfect crystal, and any on an element, but not those behind its hull of competing phases."]}}